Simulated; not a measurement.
{"material": "BiScO₃/Ba₀.₅Sr₀.₅TiO₃ on BiScO₃(001)", "family": "junctions of perovskite oxides", "design": {"substrate": "BiScO3", "face": "001", "first": "BiScO3", "second": "Ba0.5Sr0.5TiO3"}, "junction": "BiScO₃/Ba₀.₅Sr₀.₅TiO₃ on BiScO₃(001)", "structure": "perovskite", "substrate": "BiScO₃", "face": "(001)", "method": {"program": "dft", "version": "0.2.0 for most permittivities and relaxations of superlattices", "settings": "PAW at 520 eV. Each layer is relaxed in r²SCAN as a strained bulk crystal. Its band edges are those of a dielectric-dependent hybrid, which is PBE0 with its share of exact exchange set once to the inverse of the layer's electronic permittivity in r²SCAN. r²SCAN adds the shifts from a finer k-mesh and from spin–orbit coupling. The potentials at the atoms of an r²SCAN superlattice line up the two layers, whose middles are held while the interfaces relax, and the barriers are the mean of its two interfaces'."}, "check_against_measurements": {"summary": "The barrier for holes was compared with five measured junctions (Schafranek et al., 2011; Treske et al., 2015; Baniecki et al., 2017; Kim et al., 2019; Hoffmann et al., 2026), which are too few for a verdict. Two of the five are photoemission values that their authors think 0.3 and 0.4 eV too small, and two more junctions were left out since laboratories disagree. Its mean error was 0.58 eV in a value, more than the measured values' mean size of 0.34 eV, and 0.43 eV in a change between two junctions, which beats predicting no change (0.73 eV) only through one of the five. Two barriers calculated as 1.1 eV were measured as 0.16 and 0.30 eV, and one calculated as −0.54 eV as 0.15 eV. HSE06, which hadn't been chosen beforehand, did better on the same five, with 0.37 eV in a value and 0.16 eV in a change. The barrier for electrons did worse than predicting no change, with a mean error of 1.2 eV on six junctions, whose values were derived from valence offsets and gaps, or from tunnelling fits that their authors call underestimates (Kim et al., 2017 and 2019; Cho et al., 2021). Alloys and the gaps are unchecked.", "properties": {"barrier for holes": {"bar": "missed, with too few cases, an error in a change of 0.43 eV, against a bar of 0.35 and 0.73 for predicting no change, and an error in a value of 0.58 eV, against a bar of 0.17", "least_change_taken_as_resolved": "0.75 eV"}}, "failed": {"barrier for electrons": "an error in a change of 0.83 eV, against a bar of 0.13 and 0.27 for predicting no change"}}, "warnings": "An alloy is one small ordered cell, the interfaces are undoped, and the atoms don't vibrate. Whether a layer could be grown, or would relax its strain, separate or take another structure, is untested. Each bulk layer keeps a centre of inversion, so a ferroelectric is calculated unpolarised. The superlattice's free planes can polarise. In five junctions with a titanate, barring their moves in the plane changed the r²SCAN line-up by up to 0.05 eV. Relaxed in the DFT code's r²SCAN, eleven alloys' lattice constants lay from 0.1% below to 0.8% above the interpolated ones, so an alloy's strains can be out by that much. Two B cations in equal amounts are in rock-salt order, whose gap may be far from a random alloy's. The layers share an AO plane at one interface and a BO₂ plane at the other, and the barriers are the mean of the two. Those planes leave no charge even where the cations' valences differ, so any electron gas is left out.", "definitions": "The barrier for electrons is the second layer's conduction edge less the first's, and that for holes is the first's valence edge less the second's. Of the four methods, the last is the result, and the only one that the check against measurements speaks of. The substrate only sets the lattice in the plane. Strain is positive under tension, against a lattice that in an alloy is interpolated linearly between calculated ones.", "barriers_from_the_first_layer_into_the_second_eV": {"r²SCAN": {"electrons": -1.54, "holes": 0.387}, "HSE06": {"electrons": -1.367, "holes": 0.646}, "dielectric-dependent hybrid": {"electrons": -1.376, "holes": 0.572}, "that hybrid with spin–orbit coupling": {"electrons": -0.855, "holes": 0.538}}, "calculated_alignment": "staggered (type II)", "layers": [{"material": "BiScO₃", "is_an_ordered_model_of_an_alloy": false, "strains_along_the_cell_vectors_in_the_plane_percent": [0.0, 0.0], "principal_strains_in_the_plane_percent": [0.0, 0.0], "strain_along_the_growth_percent": -0.16, "mean_bonds_A": {"Sc–O": 2.121}, "mean_B_O_B_angles_degrees": {"in the plane": 143.6, "across the plane": 142.8}, "electronic_permittivity_r2scan": 6.05, "share_of_exact_exchange": 0.165, "orbitals_of_the_edges_r2scan": {"valence": {"O 2p": 0.789, "Sc 4s": 0.006, "Sc 3d": 0.02, "Bi 6s": 0.156, "Bi 6p": 0.023}, "conduction": {"O 2s": 0.134, "O 2p": 0.118, "Sc 3s": 0.005, "Sc 4s": 0.014, "Sc 3d": 0.204, "Bi 6p": 0.523}}, "gap_eV": {"r²SCAN": 3.247, "HSE06": 3.88, "dielectric-dependent hybrid": 3.983, "that hybrid with spin–orbit coupling": 3.488}, "structure_before_relaxing_A": {"symbols": ["O", "O", "O", "O", "O", "O", "O", "O", "O", "O", "O", "O", "Sc", "Sc", "Sc", "Sc", "Bi", "Bi", "Bi", "Bi"], "cell": [[5.697, 0.0, 0.0], [0.0, 5.697, 0.0], [0.0, 0.0, 8.057]], "positions": [[1.281825, 1.566675, -0.201419], [4.130325, 1.281825, 0.201419], [1.566675, 4.415175, -0.201419], [4.415175, 4.130325, 0.201419], [0.284858, 0.0, 2.01425], [2.563642, 2.8485, 2.01425], [1.281825, 1.566675, 4.229919], [4.130325, 1.281825, 3.827081], [1.566675, 4.415175, 4.229919], [4.415175, 4.130325, 3.827081], [-0.284858, 0.0, 6.04275], [3.133358, 2.8485, 6.04275], [0.0, 0.0, 0.0], [2.8485, 2.8485, 0.0], [0.0, 0.0, 4.0285], [2.8485, 2.8485, 4.0285], [2.8485, 0.0, 2.01425], [0.0, 2.8485, 2.01425], [2.8485, 0.0, 6.04275], [0.0, 2.8485, 6.04275]]}, "structure_after_relaxing_A": {"symbols": ["O", "O", "O", "O", "O", "O", "O", "O", "O", "O", "O", "O", "Sc", "Sc", "Sc", "Sc", "Bi", "Bi", "Bi", "Bi"], "cell": [[5.697, 0.0, 0.0], [0.0, 5.697, 0.0], [0.0, 0.0, 8.04404]], "positions": [[1.068985, 1.7568, 7.595729], [3.917485, 1.0917, 0.448311], [1.779515, 4.6053, 7.595729], [4.628015, 3.9402, 0.448311], [0.65418, 0.176827, 2.01101], [2.19432, 3.025327, 2.01101], [1.068985, 1.7568, 4.470331], [3.917485, 1.0917, 3.573709], [1.779515, 4.6053, 4.470331], [4.628015, 3.9402, 3.573709], [5.04282, -0.176827, 6.03303], [3.50268, 2.671673, 6.03303], [0.0, -0.0, -0.0], [2.8485, 2.8485, -0.0], [0.0, -0.0, 4.02202], [2.8485, 2.8485, 4.02202], [2.891847, -0.20082, 2.01101], [-0.043347, 2.64768, 2.01101], [2.805153, 0.20082, 6.03303], [0.043347, 3.04932, 6.03303]]}}, {"material": "Ba₀.₅Sr₀.₅TiO₃", "is_an_ordered_model_of_an_alloy": true, "strains_along_the_cell_vectors_in_the_plane_percent": [1.99, 1.99], "principal_strains_in_the_plane_percent": [1.99, 1.99], "strain_along_the_growth_percent": -1.27, "mean_bonds_A": {"Ti–O": 1.993}, "mean_B_O_B_angles_degrees": {"in the plane": 178.2, "across the plane": 179.9}, "electronic_permittivity_r2scan": 5.89, "share_of_exact_exchange": 0.17, "orbitals_of_the_edges_r2scan": {"valence": {"O 2p": 0.999}, "conduction": {"Ti 3d": 0.999}}, "gap_eV": {"r²SCAN": 2.093, "HSE06": 3.159, "dielectric-dependent hybrid": 3.178, "that hybrid with spin–orbit coupling": 3.171}, "structure_before_relaxing_A": {"symbols": ["O", "O", "O", "O", "O", "O", "O", "O", "O", "O", "O", "O", "Ti", "Ti", "Ti", "Ti", "Ba", "Sr", "Ba", "Sr"], "cell": [[5.697, 0.0, 0.0], [0.0, 5.697, 0.0], [0.0, 0.0, 7.807283]], "positions": [[1.281825, 1.566675, -0.195177], [4.130325, 1.281825, 0.195177], [1.566675, 4.415175, -0.195177], [4.415175, 4.130325, 0.195177], [0.284857, 0.0, 1.951821], [2.563643, 2.8485, 1.951821], [1.281825, 1.566675, 4.098819], [4.130325, 1.281825, 3.708464], [1.566675, 4.415175, 4.098819], [4.415175, 4.130325, 3.708464], [-0.284857, 0.0, 5.855462], [3.133357, 2.8485, 5.855462], [0.0, 0.0, 0.0], [2.8485, 2.8485, 0.0], [0.0, 0.0, 3.903641], [2.8485, 2.8485, 3.903641], [2.8485, 0.0, 1.951821], [0.0, 2.8485, 1.951821], [2.8485, 0.0, 5.855462], [0.0, 2.8485, 5.855462]]}, "structure_after_relaxing_A": {"symbols": ["O", "O", "O", "O", "O", "O", "O", "O", "O", "O", "O", "O", "Ti", "Ti", "Ti", "Ti", "Ba", "Sr", "Ba", "Sr"], "cell": [[5.697, 0.0, 0.0], [0.0, 5.697, 0.0], [0.0, 0.0, 7.799469]], "positions": [[1.401665, 1.446837, 7.798173], [4.295749, 1.447215, 0.001711], [1.401251, 4.249785, 7.797758], [4.295335, 4.250163, 0.001297], [0.002097, 5.2e-05, 1.949867], [2.845942, 2.848737, 1.949867], [1.401665, 1.446837, 3.901031], [4.295749, 1.447215, 3.898024], [1.401251, 4.249785, 3.901446], [4.295335, 4.250163, 3.898438], [5.694903, -5.2e-05, 5.849602], [2.851058, 2.848263, 5.849602], [-0.0, -0.0, 0.0], [2.8485, 2.8485, 0.0], [-0.0, -0.0, 3.899735], [2.8485, 2.8485, 3.899735], [2.84853, 1e-06, 1.949867], [0.000636, 2.848916, 1.949867], [2.84847, -1e-06, 5.849602], [-0.000636, 2.848084, 5.849602]]}}], "superlattice": {"thicknesses_A": {"Ba₀.₅Sr₀.₅TiO₃": 21.4, "BiScO₃": 26.1}, "atoms_held": [1, 3, 6, 8, 11, 14, 17, 20, 23, 26, 29, 31, 34, 36, 39, 42, 45, 48, 51, 53, 56, 59, 63, 66, 70, 73, 76, 79, 82, 85, 89, 92, 95, 98, 102, 105, 108, 111, 115, 118], "structure_before_relaxing_A": {"symbols": ["O", "O", "O", "O", "O", "O", "O", "O", "O", "O", "O", "O", "O", "O", "O", "O", "O", "O", "O", "O", "O", "O", "O", "O", "O", "O", "O", "O", "O", "O", "O", "O", "O", "Ti", "Ti", "Ti", "Ti", "Ti", "Ti", "Ti", "Ti", "Ti", "Ti", "Ti", "Ba", "Ba", "Ba", "Sr", "Sr", "Sr", "Ba", "Ba", "Sr", "Sr", "Sr", "O", "O", "O", "O", "O", "O", "O", "O", "O", "O", "O", "O", "O", "O", "O", "O", "O", "O", "O", "O", "O", "O", "O", "O", "O", "O", "O", "O", "O", "O", "O", "O", "O", "O", "O", "O", "O", "O", "O", "Sc", "Sc", "Sc", "Sc", "Sc", "Sc", "Sc", "Sc", "Sc", "Sc", "Sc", "Sc", "Sc", "Bi", "Bi", "Bi", "Bi", "Bi", "Bi", "Bi", "Bi", "Bi", "Bi", "Bi", "Bi", "Bi"], "cell": [[5.697, 0.0, 0.0], [0.0, 5.697, 0.0], [0.0, 0.0, 47.59167]], "positions": [[1.401665, 1.446837, 47.590374], [1.401665, 1.446837, 7.798173], [1.401665, 1.446837, 15.597642], [4.295749, 1.447215, 7.80118], [4.295749, 1.447215, 15.600649], [1.401251, 4.249785, 47.589959], [1.401251, 4.249785, 7.797758], [1.401251, 4.249785, 15.597227], [4.295335, 4.250163, 7.800766], [4.295335, 4.250163, 15.600235], [0.002097, 5.2e-05, 1.949867], [0.002097, 5.2e-05, 9.749336], [0.002097, 5.2e-05, 17.548805], [2.845942, 2.848737, 1.949867], [2.845942, 2.848737, 9.749336], [2.845942, 2.848737, 17.548805], [1.401665, 1.446837, 3.901031], [1.401665, 1.446837, 11.7005], [1.401665, 1.446837, 19.499969], [4.295749, 1.447215, 3.898024], [4.295749, 1.447215, 11.697493], [4.295749, 1.447215, 19.496962], [1.401251, 4.249785, 3.901446], [1.401251, 4.249785, 11.700915], [1.401251, 4.249785, 19.500384], [4.295335, 4.250163, 3.898438], [4.295335, 4.250163, 11.697907], [4.295335, 4.250163, 19.497376], [5.694903, 5.696948, 5.849602], [5.694903, 5.696948, 13.649071], [2.851058, 2.848263, 5.849602], [2.851058, 2.848263, 13.649071], [2.851058, 2.848263, 21.44854], [0.0, 0.0, -0.0], [0.0, 0.0, 7.799469], [0.0, 0.0, 15.598938], [2.8485, 2.8485, 7.799469], [2.8485, 2.8485, 15.598938], [0.0, 0.0, 3.899735], [0.0, 0.0, 11.699204], [0.0, 0.0, 19.498673], [2.8485, 2.8485, 3.899735], [2.8485, 2.8485, 11.699204], [2.8485, 2.8485, 19.498673], [2.84853, 1e-06, 1.949867], [2.84853, 1e-06, 9.749336], [2.84853, 1e-06, 17.548805], [0.000636, 2.848916, 1.949867], [0.000636, 2.848916, 9.749336], [0.000636, 2.848916, 17.548805], [2.84847, 5.696999, 5.849602], [2.84847, 5.696999, 13.649071], [5.696364, 2.848084, 5.849602], [5.696364, 2.848084, 13.649071], [5.696364, 2.848084, 21.44854], [1.068985, 1.7568, 23.011239], [1.068985, 1.7568, 31.055279], [1.068985, 1.7568, 39.099319], [3.917485, 1.0917, 23.907861], [3.917485, 1.0917, 31.951901], [3.917485, 1.0917, 39.995941], [3.917485, 1.0917, 0.448311], [1.779515, 4.6053, 23.011239], [1.779515, 4.6053, 31.055279], [1.779515, 4.6053, 39.099319], [4.628015, 3.9402, 23.907861], [4.628015, 3.9402, 31.951901], [4.628015, 3.9402, 39.995941], [4.628015, 3.9402, 0.448311], [0.65418, 0.176827, 25.47056], [0.65418, 0.176827, 33.5146], [0.65418, 0.176827, 41.55864], [2.19432, 3.025327, 25.47056], [2.19432, 3.025327, 33.5146], [2.19432, 3.025327, 41.55864], [1.068985, 1.7568, 27.929881], [1.068985, 1.7568, 35.973921], [1.068985, 1.7568, 44.017961], [3.917485, 1.0917, 27.033259], [3.917485, 1.0917, 35.077299], [3.917485, 1.0917, 43.121339], [1.779515, 4.6053, 27.929881], [1.779515, 4.6053, 35.973921], [1.779515, 4.6053, 44.017961], [4.628015, 3.9402, 27.033259], [4.628015, 3.9402, 35.077299], [4.628015, 3.9402, 43.121339], [5.04282, 5.520173, 21.44854], [5.04282, 5.520173, 29.49258], [5.04282, 5.520173, 37.53662], [5.04282, 5.520173, 45.58066], [3.50268, 2.671673, 29.49258], [3.50268, 2.671673, 37.53662], [3.50268, 2.671673, 45.58066], [0.0, 0.0, 23.45955], [0.0, 0.0, 31.50359], [0.0, 0.0, 39.54763], [2.8485, 2.8485, 23.45955], [2.8485, 2.8485, 31.50359], [2.8485, 2.8485, 39.54763], [2.8485, 2.8485, 0.0], [0.0, 0.0, 27.48157], [0.0, 0.0, 35.52561], [0.0, 0.0, 43.56965], [2.8485, 2.8485, 27.48157], [2.8485, 2.8485, 35.52561], [2.8485, 2.8485, 43.56965], [2.891847, 5.49618, 25.47056], [2.891847, 5.49618, 33.5146], [2.891847, 5.49618, 41.55864], [5.653653, 2.64768, 25.47056], [5.653653, 2.64768, 33.5146], [5.653653, 2.64768, 41.55864], [2.805153, 0.20082, 21.44854], [2.805153, 0.20082, 29.49258], [2.805153, 0.20082, 37.53662], [2.805153, 0.20082, 45.58066], [0.043347, 3.04932, 29.49258], [0.043347, 3.04932, 37.53662], [0.043347, 3.04932, 45.58066]]}, "structure_after_relaxing_A": {"symbols": ["O", "O", "O", "O", "O", "O", "O", "O", "O", "O", "O", "O", "O", "O", "O", "O", "O", "O", "O", "O", "O", "O", "O", "O", "O", "O", "O", "O", "O", "O", "O", "O", "O", "Ti", "Ti", "Ti", "Ti", "Ti", "Ti", "Ti", "Ti", "Ti", "Ti", "Ti", "Ba", "Ba", "Ba", "Sr", "Sr", "Sr", "Ba", "Ba", "Sr", "Sr", "Sr", "O", "O", "O", "O", "O", "O", "O", "O", "O", "O", "O", "O", "O", "O", "O", "O", "O", "O", "O", "O", "O", "O", "O", "O", "O", "O", "O", "O", "O", "O", "O", "O", "O", "O", "O", "O", "O", "O", "O", "Sc", "Sc", "Sc", "Sc", "Sc", "Sc", "Sc", "Sc", "Sc", "Sc", "Sc", "Sc", "Sc", "Bi", "Bi", "Bi", "Bi", "Bi", "Bi", "Bi", "Bi", "Bi", "Bi", "Bi", "Bi", "Bi"], "cell": [[5.697, 0.0, 0.0], [0.0, 5.697, 0.0], [0.0, 0.0, 47.59167]], "positions": [[1.298688, 1.48568, 47.283208], [1.401665, 1.446837, 7.798173], [1.336212, 1.418151, 15.577637], [4.295749, 1.447215, 7.80118], [4.241587, 1.47055, 15.63421], [1.637204, 4.508165, 47.18102], [1.401251, 4.249785, 7.797758], [1.340563, 4.26918, 15.568513], [4.295335, 4.250163, 7.800766], [4.231131, 4.224055, 15.637194], [0.131726, -0.005927, 1.920575], [0.002097, 5.2e-05, 9.749336], [0.054893, -0.052773, 17.562522], [2.647364, 2.867812, 1.998761], [2.845942, 2.848737, 9.749336], [2.701926, 2.82005, 17.5495], [1.355525, 1.392351, 3.957367], [1.401665, 1.446837, 11.7005], [1.365477, 1.376572, 19.637748], [4.251839, 1.469877, 3.842364], [4.295749, 1.447215, 11.697493], [4.330124, 1.400668, 19.373412], [1.326491, 4.260474, 3.972825], [1.401251, 4.249785, 11.700915], [1.45134, 4.201735, 19.617673], [4.238665, 4.230393, 3.851047], [4.295335, 4.250163, 11.697907], [4.281286, 4.173918, 19.376419], [5.647006, 5.700297, 5.858725], [5.694903, 5.696948, 13.649071], [2.839926, 2.843607, 5.858187], [2.851058, 2.848263, 13.649071], [3.139229, 2.638764, 21.413131], [-0.052312, 0.088987, -0.016932], [0.0, 0.0, 7.799469], [0.12339, 0.009596, 15.602418], [2.8485, 2.8485, 7.799469], [2.968439, 2.856645, 15.611776], [0.131847, -0.014825, 3.913647], [0.0, 0.0, 11.699204], [-0.004125, 0.155096, 19.497517], [2.972422, 2.841085, 3.88323], [2.8485, 2.8485, 11.699204], [2.884171, 3.010209, 19.497531], [2.867935, -0.019836, 1.942451], [2.84853, 1e-06, 9.749336], [2.864763, 0.037139, 17.572847], [0.055793, 2.823092, 2.055716], [0.000636, 2.848916, 9.749336], [0.06242, 2.915339, 17.52925], [2.878097, 5.693048, 5.863125], [2.84847, 5.696999, 13.649071], [5.744776, 2.840306, 5.895853], [5.696364, 2.848084, 13.649071], [5.72174, 3.006989, 21.37145], [1.091763, 1.782313, 23.227123], [1.068985, 1.7568, 31.055279], [1.070799, 1.755687, 39.086128], [3.886467, 1.038707, 23.620379], [3.917485, 1.0917, 31.951901], [3.919064, 1.094785, 39.991826], [4.260122, 1.249568, 0.114362], [1.854367, 4.670811, 23.098882], [1.779515, 4.6053, 31.055279], [1.777627, 4.604062, 39.091637], [4.655993, 3.925999, 23.85808], [4.628015, 3.9402, 31.951901], [4.62754, 3.941739, 39.995528], [4.66419, 4.034485, 0.119657], [0.653018, 0.118059, 25.50157], [0.65418, 0.176827, 33.5146], [0.671842, 0.179224, 41.533275], [2.21571, 3.115973, 25.497199], [2.19432, 3.025327, 33.5146], [2.191725, 3.026084, 41.545336], [1.102496, 1.752964, 27.952862], [1.068985, 1.7568, 35.973921], [1.295829, 1.571349, 44.1223], [3.931186, 1.108227, 27.024128], [3.917485, 1.0917, 35.077299], [3.997933, 1.116247, 43.088008], [1.812091, 4.624111, 27.905946], [1.779515, 4.6053, 35.973921], [1.786379, 4.581697, 43.948574], [4.622333, 3.961161, 26.999166], [4.628015, 3.9402, 35.077299], [4.672326, 3.931042, 43.141505], [5.288626, 5.605609, 21.430753], [5.048632, 5.522648, 29.492715], [5.04282, 5.520173, 37.53662], [5.297944, 5.457489, 45.589954], [3.521345, 2.683836, 29.500313], [3.50268, 2.671673, 37.53662], [3.439185, 2.778825, 45.530483], [0.112103, 0.007796, 23.472768], [0.0, 0.0, 31.50359], [0.002803, 0.008837, 39.540964], [2.796817, 2.887104, 23.468253], [2.8485, 2.8485, 31.50359], [2.837459, 2.84714, 39.544993], [2.895233, 2.891961, -0.071718], [-0.013308, 0.01863, 27.485832], [0.0, 0.0, 35.52561], [0.021884, 0.013305, 43.536021], [2.887089, 2.843268, 27.506205], [2.8485, 2.8485, 35.52561], [2.847898, 2.839551, 43.556012], [2.860392, 5.437396, 25.475572], [2.891847, 5.49618, 33.5146], [2.89121, 5.502558, 41.5723], [5.690224, 2.687695, 25.404015], [5.653653, 2.64768, 33.5146], [5.626713, 2.671484, 41.53839], [3.044045, 0.335008, 21.623694], [2.802623, 0.200127, 29.485865], [2.805153, 0.20082, 37.53662], [2.576485, 0.242897, 45.51511], [0.065103, 3.04817, 29.495561], [0.043347, 3.04932, 37.53662], [-0.106843, 3.239526, 45.738622]]}}, "run_times": ["r²SCAN relaxation of a strained layer in the DFT code, 4 runs (20 atoms): 30 to 52 s each on 16 vCPUs (AMD EPYC, Intel Xeon).", "r²SCAN bands and permittivity of a strained layer in the DFT code, 2 runs (20 atoms): 56 to 134 s each on 16 vCPUs (AMD EPYC, Intel Xeon).", "r²SCAN, HSE06, dielectric-dependent hybrid and spin–orbit levels of a strained layer in the DFT code, 2 runs (20 atoms): 192 to 326 s each on 16 vCPUs (Intel Xeon).", "r²SCAN relaxation of the superlattice (120 atoms): 424 s on 16 vCPUs (Intel Xeon)."]}